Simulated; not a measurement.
{"formula": "BaWO4", "space_group": "I4_1/a", "property": "relaxed structure and ground state", "method": {"name": "r²SCAN", "program": "VASP 6.6.1", "in_general": "The crystal is relaxed with density functional theory in VASP, a plane-wave PAW code, using r²SCAN, a meta-GGA functional, with spin. DFT starts from a learned potential's guess (PET-MAD or PET-OMat) where that lies near the starting structure, and from the starting structure too where the guess goes far. A few collinear magnetic orders are tried wherever a moment survives, and the relaxation keeps the starting symmetry unless such an order lowers it. All this is at 0 K, for perfectly ordered crystals, without zero-point energy, spin–orbit coupling, a Hubbard U or long-range dispersion forces. VASP gives the energies, forces and stresses, and our own optimiser moves the atoms and the cell, with the stress corrected for the finite cutoff."}, "values": {"volume_Å3_per_atom": 16.84, "density_g_per_cm3": 6.33, "formation_energy_eV_per_atom": -2.877, "cohesive_energy_eV_per_atom": 6.42, "band_gap_eV": 5.24, "least_direct_gap_eV": 5.27, "magnetic_order": "none"}, "structure": {"origin_choice": 2, "cell": {"a": 5.643, "c": 12.69}, "sites": [["Ba", "4a", 0, 0.25, 0.125], ["W", "4b", 0, 0.25, 0.625], ["O", "16f", 0.1246, 0.0192, 0.7037]], "relaxed_in": "r²SCAN", "starting_structure": "a calculated one from the Materials Project", "before_relaxation": {"space_group": "I4_1/a", "origin_choice": 2, "cell": {"a": 5.667, "c": 12.739}, "sites": [["Ba", "4a", 0, 0.25, 0.125], ["W", "4b", 0, 0.25, 0.625], ["O", "16f", 0.1255, 0.0193, 0.7036]]}}, "notes_on_the_results": {"notes": ["Relaxed BaWO₄: space group I4_1/a, 12 atoms in the primitive cell, 16.84 Å³ per atom, 6.33 g/cm³", "Neighbours: Ba has 8 O (4 at 2.74 and 4 at 2.79 Å) [BaO₈ triangular dodecahedron]. W has 4 O at 1.79 Å [WO₄ tetrahedron]. O has 1 W at 1.79 Å and 2 Ba at 2.74 and 2.79 Å. The shortest Ba–W distance is 3.99 Å.", "Formation energy: −2.877 eV per atom, from bcc Ba (space group Im-3m), bcc W (space group Im-3m) and O₂ molecules.", "Magnetism: no moments survive from a start with parallel spins.", "Band gap (r²SCAN): 5.24 eV, indirect, from Γ to the zone-boundary point k = (0, 0, 1). The least direct gap is 5.27 eV, at Γ. Here k is in the reciprocal axes of the conventional cell."]}, "run_times": {"this_calculation": ["VASP, r²SCAN single point, 2 runs (12 atoms): 98 s (32 k-points, spin-polarised, light settings) and 2.3 min (128 k-points) on 4 vCPUs (AMD EPYC).", "The learned potential PET-OMat, finite-difference Hessian to precondition DFT's relaxation (12 atoms): 11 s on 4 vCPUs (AMD EPYC).", "VASP, r²SCAN relaxation (12 atoms, 32 k-points, 4 steps): 4.2 min on 4 vCPUs (AMD EPYC).", "VASP, r²SCAN single point with band energies (12 atoms, 4×4×4 k-mesh, bands at 50 k-points): 3.8 min on 4 vCPUs (AMD EPYC).", "Together these used 48 vCPU-minutes."]}}